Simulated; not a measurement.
{"formula": "Mn2FeGeC", "space_group": "C2/m", "property": "electric field gradients and quadrupole couplings", "method": {"name": "r²SCAN", "program": "dft", "known_error": "In our tests on 74 crystals, none a known magnet or with a U, 83 quadrupole couplings lay typically 10% from the measured ones, but small ones can be far off, and in four salts with nearly degenerate d orbitals Fe's Mössbauer splittings were mostly 1.6 to 3 times too large."}, "notes": ["The gradients are for atoms at rest. Vzz is the tensor's principal value of largest size. A coupling is the size of eQVzz/h, for the isotope's tabulated quadrupole moment Q (Stone, IAEA, INDC(NDS)-0833, 2021).", "The gradients are those of the magnetic state, whose order, uneven filling of the orbitals or slight distortion can give a site a gradient or an asymmetry that the structure's symmetry forbids. Where it makes a site's atoms differ, the largest is given. An NQR line leaves out the hyperfine field of that order, which would split it.", "The remaining notes are on the crystal's structure and ground state.", "r²SCAN puts the magnetic metals Cr, Fe and Co too low in energy beside many of their compounds, so one that has been made can seem unstable, most of all where that element is among its competing phases.", "r²SCAN can give a metal moments that are too large, or that the real one lacks, and can choose the wrong order."], "caution": "Some of these results are doubtful; see the notes after them.", "values": {"sites": {"Mn": {"Vzz_1e21_V_per_m2": -11.3, "asymmetry": 0.17, "Vzz_axis": "towards a neighbouring C", "isotope": "55Mn", "quadrupole_coupling_size_MHz": 90.0, "highest_NQR_line_MHz": 26.9}, "Fe": {"Vzz_1e21_V_per_m2": -11.2, "asymmetry": 0.33}, "Ge": {"Vzz_1e21_V_per_m2": -4.96, "asymmetry": 0.69, "isotope": "73Ge", "quadrupole_coupling_size_MHz": 23.5, "highest_NQR_line_MHz": 3.76}, "C": {"Vzz_1e21_V_per_m2": 0.32, "asymmetry": 0.52}}}, "structure": {"cell": {"a": 5.681, "b": 5.62, "c": 3.851, "beta": 94.42}, "sites": [["Mn", "4e", 0.25, 0.25, 0], ["Fe", "2c", 0, 0, 0.5], ["Ge", "2d", 0, 0.5, 0.5], ["C", "2a", 0, 0, 0]], "relaxed_in": "r²SCAN", "starting_structure": "a calculated one from the Alexandria database"}, "ground_state": {"method": "r²SCAN", "program": "dft", "energy_above_hull_meV_per_atom": 69, "magnetic_order": "antiferromagnetic"}, "notes_on_the_results": {"notes": ["By Löwdin's projections, Mn's d orbitals hold 5.67 electrons, and dxy + dx²−y² − (dxz + dyz)/2 − dz² is −0.06, with z along the axis of Vzz. These counts move charge from anions to cations, so they compare only between sites with like neighbours, and to about 0.03 electron. A positive imbalance makes Vzz more positive, but uneven p orbitals, which aren't counted, often outweigh it.", "At Fe, Ge and C, a coarser mesh of k-points may change the gradient by up to a quarter, or by 0.04 × 10²¹ V/m² where it is small.", "The remaining notes are on the crystal's structure and ground state.", "The crystal's relaxation began in space group P4/mmm with 5 atoms in the primitive cell, and didn't keep that symmetry."]}, "run_times": {"this_property": ["r²SCAN single point with electric field gradients, 2 runs (10 atoms, spin-polarised): 85 s (3,150 k-points) and 98 s (1,584 k-points) on 16 vCPUs (AMD EPYC).", "r²SCAN single point (10 atoms, 9×9×9 k-mesh, spin-polarised): 54 s on 16 vCPUs (AMD EPYC).", "Together these used 63 vCPU-minutes."]}}